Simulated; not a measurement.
{"material": "amorphous Tm₀.₇Al₀.₃O₀.₉₁N₀.₃₉ on Si", "family": "amorphous insulators on silicon, germanium and other cubic channels", "design": {"channel": "Si", "host": "Tm", "guest": "Al", "share": 0.3, "nitrogen": 0.3}, "what": "one periodic stack of amorphous Tm₀.₇Al₀.₃O₀.₉₁N₀.₃₉ and Si(001), with two interfaces", "formula": "Al16Tm37N25O58Si88", "method": "A stack is periodic, with two abrupt interfaces on Si(001), and has no native oxide, interlayer, hydrogen or fixed charge. The insulator has just enough extra anions to take the electrons of the faces' cut bonds. The insulator was melted and quenched between the faces by the learned potential PET-MAD, with every mass set to 25 u, under restraints that keep the channel whole, its back bonds free of anions, the anions apart and the film unpolarised. Then r²SCAN relaxed it for up to about eight steps at one k-point, with the channel's inner planes held, and lined up the two sides by the potentials at their atoms. The insulator's edges are medians over 6 cells of the glass alone, which PET-MAD quenched and r²SCAN relaxed. They are from PBE0 with 1/ε∞ of exact exchange, in one snapshot of PET-MAD's zero-point and 300 K vibrations. The channel's edges are HSE06's at r²SCAN's lattice, with the valence edge raised as spin–orbit coupling raises r²SCAN's. The code is our DFT code, but for the channel's lattice and spin–orbit shift and the glass's ε∞, which are VASP's.", "check_against_measurements": {"summary": "This method failed its check, against internal photoemission from one group on 12 channels and photoemission from seven groups on silicon. Between channels, a change in the insulator's conduction edge over the channel's valence edge was 0.68 eV off (root mean square), where 0.5 was allowed and predicting no change gives 0.70. A change of insulator was 0.69 eV off for electrons, against 0.64, and 0.87 for holes, against 0.92. Without silica, both were about twice as far off as predicting no change. Against internal photoemission, the conduction edges of insulators other than silica lay 0.5 eV too low on silicon, on average, and 0.5 eV too high on germanium. Barriers for holes were 0.7 eV too high on average, and Al₂O₃'s and HfO₂'s on silicon 0.9 to 2.3 eV too high. Nine of the alloy channels weren't compared, SiGe among them. The channel's gap, which the barrier for electrons subtracts, is unchecked, as are the density, the permittivity and the bonds.", "properties": {}}, "known_limit": "Where our DFT code holds a lanthanide's 4f shell in the core, it uses pslibrary's PAW files with an added f projector. That projector was set by agreement with VASP, so a repeat in VASP isn't wholly independent.", "caveats": ["The potential feels no long-range field, and it sets where the ions near the interface end up, and so the interface's dipole. Melting eight pairs again in r²SCAN moved their mean barriers by up to 0.7 eV, and the standard errors leave that out.", "A stack has a gap if r²SCAN gives it over 0.3 eV at its one k-point. The others are averaged in, and the mean is unsound if they are the majority.", "The learned potential treated Tm as Lu. DFT has Tm with its 4f shell in the core, so the edges leave out any 4f levels.", "By our own rule, a cell is partly crystallised if its cations' strongest Bragg peak is over half a perfect crystal's. Glassy ones have 0.15 to 0.4 of it, and some lie between.", "The hybrid's gaps of these glasses can miss those of real films by about 2 eV either way. Silica's is 9.9 eV against a measured 8.9 (Afanas'ev and Stesmans, 2000)."], "this_stack": {"electron_barrier_ev": 1.627, "hole_barrier_ev": 1.455, "r2scan_gap_at_one_k_point_ev": 0.016}, "mean_of_all_stacks": {"electron_barrier_ev": 1.471, "hole_barrier_ev": 1.612, "percent_with_a_gap": 70.0}, "partly_crystallised": false, "strongest_bragg_peak_of_the_cations": 0.176, "mean_atom_of_the_channel_faces": {"bonds_to_insulator_anions": 1.812, "bonds_to_insulator_cations": 0.062, "bonds_along_the_face": 0.125, "share_with_under_four_bonds": 0.062}, "largest_force_left_ev_angstrom": 0.523, "quench_ps": 14.1, "structure_from_learned_potential": {"lattice_angstrom": [[10.88, 0.0, 0.0], [0.0, 10.88, 0.0], [0.0, 0.0, 30.908]], "sites_fractional": [["Si", 0.9723, 0.9973, 0.4452], ["Si", 0.2833, 0.254, 0.443], ["Si", 0.022, 0.4835, 0.4463], ["Si", 0.2179, 0.6995, 0.4392], ["Si", 0.512, 0.0071, 0.4347], ["Si", 0.7103, 0.2084, 0.4278], ["Si", 0.4651, 0.4798, 0.4472], ["Si", 0.759, 0.7835, 0.4433], ["Si", 0.1336, 0.3634, 0.3975], ["Si", 0.3787, 0.1238, 0.3925], ["Si", 0.1234, 0.8746, 0.4019], ["Si", 0.3684, 0.6104, 0.3951], ["Si", 0.6161, 0.3835, 0.3988], ["Si", 0.8756, 0.122, 0.3928], ["Si", 0.6235, 0.8685, 0.3924], ["Si", 0.8719, 0.615, 0.4056], ["Si", 0.0024, 0.251, 0.3523], ["Si", 0.2462, 0.9964, 0.3533], ["Si", 0.9942, 0.7459, 0.3569], ["Si", 0.2454, 0.4915, 0.3508], ["Si", 0.5019, 0.2523, 0.3515], ["Si", 0.748, 0.9968, 0.35], ["Si", 0.494, 0.7425, 0.3521], ["Si", 0.7505, 0.5028, 0.355], ["Si", 0.125, 0.125, 0.308], ["Si", 0.375, 0.375, 0.308], ["Si", 0.125, 0.625, 0.308], ["Si", 0.375, 0.875, 0.308], ["Si", 0.625, 0.125, 0.308], ["Si", 0.875, 0.375, 0.308], ["Si", 0.625, 0.625, 0.308], ["Si", 0.875, 0.875, 0.308], ["Si", 0.0, 0.0, 0.264], ["Si", 0.25, 0.25, 0.264], ["Si", 0.0, 0.5, 0.264], ["Si", 0.25, 0.75, 0.264], ["Si", 0.5, 0.0, 0.264], ["Si", 0.75, 0.25, 0.264], ["Si", 0.5, 0.5, 0.264], ["Si", 0.75, 0.75, 0.264], ["Si", 0.125, 0.375, 0.22], ["Si", 0.375, 0.125, 0.22], ["Si", 0.125, 0.875, 0.22], ["Si", 0.375, 0.625, 0.22], ["Si", 0.625, 0.375, 0.22], ["Si", 0.875, 0.125, 0.22], ["Si", 0.625, 0.875, 0.22], ["Si", 0.875, 0.625, 0.22], ["Si", 0.0, 0.25, 0.176], ["Si", 0.25, 0.0, 0.176], ["Si", 0.0, 0.75, 0.176], ["Si", 0.25, 0.5, 0.176], ["Si", 0.5, 0.25, 0.176], ["Si", 0.75, 0.0, 0.176], ["Si", 0.5, 0.75, 0.176], ["Si", 0.75, 0.5, 0.176], ["Si", 0.125, 0.125, 0.132], ["Si", 0.375, 0.375, 0.132], ["Si", 0.125, 0.625, 0.132], ["Si", 0.375, 0.875, 0.132], ["Si", 0.625, 0.125, 0.132], ["Si", 0.875, 0.375, 0.132], ["Si", 0.625, 0.625, 0.132], ["Si", 0.875, 0.875, 0.132], ["Si", 0.9933, 0.0081, 0.0888], ["Si", 0.2435, 0.2564, 0.086], ["Si", 0.0035, 0.5008, 0.0857], ["Si", 0.253, 0.7453, 0.0866], ["Si", 0.5005, 0.0035, 0.087], ["Si", 0.747, 0.2482, 0.0901], ["Si", 0.4948, 0.5084, 0.0865], ["Si", 0.7482, 0.7482, 0.0873], ["Si", 0.1245, 0.3811, 0.0362], ["Si", 0.3756, 0.1346, 0.0438], ["Si", 0.1187, 0.8768, 0.0495], ["Si", 0.3739, 0.6263, 0.0361], ["Si", 0.626, 0.3771, 0.0489], ["Si", 0.8647, 0.1293, 0.0428], ["Si", 0.6248, 0.8745, 0.0431], ["Si", 0.8723, 0.623, 0.0425], ["Si", 0.9385, 0.3003, 0.0021], ["Si", 0.2568, 0.9881, 0.0077], ["Si", 0.984, 0.7715, 0.0031], ["Si", 0.2784, 0.4763, 0.9854], ["Si", 0.4934, 0.2748, 0.0008], ["Si", 0.7698, 0.9707, 0.9971], ["Si", 0.4791, 0.7893, 0.9945], ["Si", 0.7727, 0.4647, 0.002], ["Tm", 0.7429, 0.1888, 0.9204], ["Tm", 0.4813, 0.1906, 0.5093], ["O", 0.1882, 0.1952, 0.8789], ["O", 0.563, 0.4374, 0.7163], ["O", 0.2564, 0.4035, 0.8028], ["Tm", 0.9319, 0.2074, 0.7268], ["Tm", 0.693, 0.6069, 0.8611], ["Tm", 0.3808, 0.2814, 0.7791], ["O", 0.8136, 0.4322, 0.7099], ["Al", 0.1515, 0.6656, 0.9225], ["Al", 0.347, 0.1548, 0.8722], ["N", 0.2094, 0.8833, 0.8061], ["Tm", 0.5158, 0.7871, 0.6313], ["Al", 0.0313, 0.2095, 0.6114], ["N", 0.8762, 0.5831, 0.6419], ["O", 0.7412, 0.1532, 0.7142], ["N", 0.3445, 0.6418, 0.7511], ["O", 0.8693, 0.8876, 0.451], ["O", 0.1449, 0.2105, 0.6528], ["Tm", 0.7049, 0.1129, 0.7843], ["N", 0.5958, 0.9296, 0.7619], ["O", 0.0456, 0.4101, 0.7006], ["Tm", 0.8504, 0.9564, 0.8547], ["Tm", 0.7309, 0.0153, 0.5151], ["Al", 0.1847, 0.3458, 0.6819], ["O", 0.3826, 0.2267, 0.5693], ["O", 0.8686, 0.5478, 0.8143], ["N", 0.2639, 0.7845, 0.9018], ["Al", 0.3956, 0.6907, 0.8754], ["N", 0.6207, 0.1084, 0.4569], ["Tm", 0.8906, 0.3311, 0.848], ["Tm", 0.5499, 0.7095, 0.7605], ["N", 0.5755, 0.2646, 0.7885], ["Tm", 0.1577, 0.6661, 0.5311], ["Tm", 0.211, 0.7971, 0.7434], ["N", 0.115, 0.6022, 0.4633], ["O", 0.0541, 0.7191, 0.9622], ["O", 0.9388, 0.2378, 0.9529], ["O", 0.011, 0.7675, 0.7209], ["Al", 0.0188, 0.5754, 0.8357], ["O", 0.2934, 0.5949, 0.847], ["Tm", 0.5217, 0.5035, 0.5592], ["N", 0.8548, 0.2665, 0.7854], ["O", 0.2924, 0.7537, 0.4821], ["N", 0.5591, 0.7026, 0.5696], ["N", 0.3808, 0.3609, 0.4675], ["Tm", 0.4002, 0.5394, 0.6951], ["Al", 0.5856, 0.2549, 0.8486], ["O", 0.8611, 0.9734, 0.7886], ["O", 0.9095, 0.3075, 0.631], ["Tm", 0.6044, 0.2599, 0.6846], ["O", 0.9054, 0.147, 0.8764], ["Al", 0.1514, 0.8257, 0.858], ["O", 0.904, 0.9899, 0.69], ["Tm", 0.7754, 0.8824, 0.7303], ["O", 0.1956, 0.022, 0.9582], ["Al", 0.9781, 0.6743, 0.6099], ["O", 0.5404, 0.6736, 0.6896], ["O", 0.5724, 0.0552, 0.5483], ["Tm", 0.2462, 0.4098, 0.8751], ["O", 0.3674, 0.9305, 0.7326], ["O", 0.7399, 0.8006, 0.8707], ["O", 0.4345, 0.9523, 0.4771], ["O", 0.0991, 0.6082, 0.7861], ["O", 0.0059, 0.8275, 0.6275], ["Tm", 0.7535, 0.7103, 0.5505], ["O", 0.9567, 0.7127, 0.5536], ["O", 0.5997, 0.334, 0.5305], ["O", 0.3944, 0.0127, 0.8943], ["O", 0.539, 0.7829, 0.9466], ["Al", 0.5234, 0.9798, 0.7084], ["O", 0.0518, 0.4371, 0.8614], ["N", 0.4609, 0.1254, 0.6839], ["O", 0.0566, 0.6939, 0.8718], ["Al", 0.0166, 0.8822, 0.6805], ["O", 0.7504, 0.5108, 0.5458], ["Tm", 0.4905, 0.7606, 0.5062], ["O", 0.5159, 0.589, 0.891], ["Tm", 0.9907, 0.9245, 0.5599], ["O", 0.9638, 0.0687, 0.6043], ["Al", 0.3105, 0.9195, 0.9312], ["O", 0.7093, 0.4933, 0.9561], ["Tm", 0.6969, 0.4141, 0.7721], ["Tm", 0.2245, 0.8314, 0.6182], ["Al", 0.2695, 0.5562, 0.6099], ["Al", 0.9785, 0.2262, 0.5126], ["O", 0.7562, 0.6842, 0.7346], ["Tm", 0.6936, 0.5622, 0.6747], ["Tm", 0.5914, 0.9101, 0.8965], ["O", 0.2682, 0.4487, 0.6512], ["O", 0.6663, 0.1784, 0.623], ["Tm", 0.4141, 0.9439, 0.8032], ["N", 0.2542, 0.1678, 0.488], ["O", 0.1063, 0.1172, 0.746], ["O", 0.8194, 0.2251, 0.5299], ["O", 0.4812, 0.8012, 0.8441], ["N", 0.4323, 0.2962, 0.8724], ["N", 0.3105, 0.5188, 0.5552], ["N", 0.3652, 0.8932, 0.9865], ["Tm", 0.0586, 0.1122, 0.9183], ["O", 0.613, 0.5729, 0.8017], ["O", 0.523, 0.5657, 0.4861], ["Tm", 0.7644, 0.397, 0.4919], ["O", 0.5882, 0.2366, 0.9611], ["Tm", 0.4787, 0.0983, 0.6093], ["O", 0.7899, 0.9107, 0.5708], ["O", 0.8869, 0.8791, 0.9872], ["N", 0.2248, 0.5214, 0.9369], ["O", 0.6098, 0.4356, 0.6257], ["Tm", 0.9353, 0.5961, 0.743], ["Tm", 0.2291, 0.9663, 0.4913], ["N", 0.6395, 0.9126, 0.6683], ["N", 0.4006, 0.3811, 0.9778], ["Tm", 0.7807, 0.018, 0.634], ["Tm", 0.7407, 0.3294, 0.5871], ["O", 0.3229, 0.1182, 0.8135], ["N", 0.6853, 0.7962, 0.4915], ["O", 0.3887, 0.9294, 0.618], ["O", 0.0737, 0.2618, 0.5593], ["N", 0.9948, 0.0539, 0.4964], ["N", 0.1816, 0.8678, 0.55], ["O", 0.7231, 0.0046, 0.9481], ["O", 0.174, 0.9151, 0.6808], ["O", 0.2931, 0.2966, 0.7188], ["Tm", 0.2491, 0.3288, 0.537], ["Al", 0.2586, 0.561, 0.793], ["Tm", 0.1242, 0.0644, 0.8104], ["Tm", 0.2619, 0.0913, 0.6992], ["N", 0.7024, 0.3613, 0.8752], ["Tm", 0.5413, 0.4202, 0.9232], ["O", 0.1324, 0.6354, 0.6035], ["O", 0.3443, 0.6767, 0.6395], ["Al", 0.9224, 0.4373, 0.6645], ["N", 0.6568, 0.0869, 0.8593], ["N", 0.9671, 0.378, 0.4822], ["O", 0.0508, 0.9548, 0.8713]]}, "structure_after_r2scan": {"lattice_angstrom": [[10.88, 0.0, 0.0], [0.0, 10.88, 0.0], [0.0, 0.0, 30.908]], "sites_fractional": [["Si", 0.9703, 0.9988, 0.4466], ["Si", 0.2809, 0.2612, 0.4453], ["Si", 0.0189, 0.4861, 0.4464], ["Si", 0.2131, 0.7069, 0.437], ["Si", 0.5098, 0.0117, 0.436], ["Si", 0.7009, 0.206, 0.4226], ["Si", 0.4642, 0.4865, 0.4465], ["Si", 0.7574, 0.7899, 0.4443], ["Si", 0.1323, 0.3651, 0.3979], ["Si", 0.3734, 0.1276, 0.3937], ["Si", 0.1191, 0.8794, 0.4007], ["Si", 0.3664, 0.615, 0.3947], ["Si", 0.6157, 0.3903, 0.3989], ["Si", 0.8755, 0.1232, 0.3931], ["Si", 0.6209, 0.8716, 0.393], ["Si", 0.8684, 0.6186, 0.4055], ["Si", 0.0029, 0.2518, 0.3521], ["Si", 0.2463, 0.997, 0.3531], ["Si", 0.9933, 0.7469, 0.3565], ["Si", 0.2451, 0.4919, 0.351], ["Si", 0.5016, 0.2503, 0.3523], ["Si", 0.7463, 0.9968, 0.3502], ["Si", 0.4941, 0.7438, 0.352], ["Si", 0.7518, 0.5036, 0.3543], ["Si", 0.125, 0.125, 0.308], ["Si", 0.375, 0.375, 0.308], ["Si", 0.125, 0.625, 0.308], ["Si", 0.375, 0.875, 0.308], ["Si", 0.625, 0.125, 0.308], ["Si", 0.875, 0.375, 0.308], ["Si", 0.625, 0.625, 0.308], ["Si", 0.875, 0.875, 0.308], ["Si", 0.0, 0.0, 0.264], ["Si", 0.25, 0.25, 0.264], ["Si", 0.0, 0.5, 0.264], ["Si", 0.25, 0.75, 0.264], ["Si", 0.5, 0.0, 0.264], ["Si", 0.75, 0.25, 0.264], ["Si", 0.5, 0.5, 0.264], ["Si", 0.75, 0.75, 0.264], ["Si", 0.125, 0.375, 0.22], ["Si", 0.375, 0.125, 0.22], ["Si", 0.125, 0.875, 0.22], ["Si", 0.375, 0.625, 0.22], ["Si", 0.625, 0.375, 0.22], ["Si", 0.875, 0.125, 0.22], ["Si", 0.625, 0.875, 0.22], ["Si", 0.875, 0.625, 0.22], ["Si", 0.0, 0.25, 0.176], ["Si", 0.25, 0.0, 0.176], ["Si", 0.0, 0.75, 0.176], ["Si", 0.25, 0.5, 0.176], ["Si", 0.5, 0.25, 0.176], ["Si", 0.75, 0.0, 0.176], ["Si", 0.5, 0.75, 0.176], ["Si", 0.75, 0.5, 0.176], ["Si", 0.125, 0.125, 0.132], ["Si", 0.375, 0.375, 0.132], ["Si", 0.125, 0.625, 0.132], ["Si", 0.375, 0.875, 0.132], ["Si", 0.625, 0.125, 0.132], ["Si", 0.875, 0.375, 0.132], ["Si", 0.625, 0.625, 0.132], ["Si", 0.875, 0.875, 0.132], ["Si", 0.9955, 0.0062, 0.0888], ["Si", 0.2475, 0.255, 0.086], ["Si", 0.0052, 0.5008, 0.0863], ["Si", 0.255, 0.7442, 0.0867], ["Si", 0.5028, 0.0011, 0.0872], ["Si", 0.7496, 0.2457, 0.0899], ["Si", 0.4968, 0.5065, 0.0871], ["Si", 0.7502, 0.7474, 0.0874], ["Si", 0.1289, 0.3821, 0.0374], ["Si", 0.3811, 0.1333, 0.0442], ["Si", 0.1225, 0.8762, 0.0495], ["Si", 0.3805, 0.6266, 0.0367], ["Si", 0.6316, 0.3796, 0.0496], ["Si", 0.8699, 0.1279, 0.0424], ["Si", 0.6312, 0.8767, 0.043], ["Si", 0.8759, 0.6231, 0.0429], ["Si", 0.9438, 0.3019, 0.0037], ["Si", 0.2632, 0.9858, 0.0084], ["Si", 0.9909, 0.7687, 0.0034], ["Si", 0.2863, 0.4738, 0.9855], ["Si", 0.5023, 0.2721, 0.0022], ["Si", 0.7782, 0.9707, 0.9955], ["Si", 0.4878, 0.7902, 0.9945], ["Si", 0.7806, 0.4641, 0.0025], ["Tm", 0.7537, 0.1952, 0.9205], ["Tm", 0.4767, 0.1989, 0.5114], ["O", 0.2044, 0.1943, 0.8771], ["O", 0.5777, 0.4525, 0.7178], ["O", 0.2785, 0.3877, 0.803], ["Tm", 0.9509, 0.2258, 0.727], ["Tm", 0.7032, 0.6087, 0.8641], ["Tm", 0.3924, 0.2649, 0.7692], ["O", 0.8241, 0.4256, 0.7079], ["Al", 0.1615, 0.6635, 0.9231], ["Al", 0.3639, 0.1512, 0.871], ["N", 0.2158, 0.8822, 0.8062], ["Tm", 0.5029, 0.799, 0.6323], ["Al", 0.0381, 0.2036, 0.6142], ["N", 0.8709, 0.5631, 0.6331], ["O", 0.7663, 0.1556, 0.7098], ["N", 0.3563, 0.6355, 0.75], ["O", 0.8781, 0.8806, 0.4507], ["O", 0.156, 0.2114, 0.6546], ["Tm", 0.7228, 0.1115, 0.7836], ["N", 0.6164, 0.9248, 0.7597], ["O", 0.0546, 0.4135, 0.6987], ["Tm", 0.8655, 0.9612, 0.8618], ["Tm", 0.7272, 0.0297, 0.5196], ["Al", 0.1985, 0.3533, 0.6796], ["O", 0.386, 0.2349, 0.5721], ["O", 0.8851, 0.5476, 0.8159], ["N", 0.2755, 0.7805, 0.9022], ["Al", 0.4047, 0.6882, 0.8739], ["N", 0.6196, 0.1156, 0.4565], ["Tm", 0.9042, 0.3345, 0.848], ["Tm", 0.554, 0.7035, 0.7587], ["N", 0.5895, 0.2654, 0.7863], ["Tm", 0.1549, 0.6734, 0.5289], ["Tm", 0.214, 0.782, 0.7454], ["N", 0.1115, 0.6074, 0.4604], ["O", 0.0616, 0.7154, 0.9625], ["O", 0.9477, 0.2432, 0.9542], ["O", 0.0057, 0.746, 0.7254], ["Al", 0.038, 0.5737, 0.8364], ["O", 0.3074, 0.5881, 0.8451], ["Tm", 0.5206, 0.513, 0.559], ["N", 0.871, 0.274, 0.7841], ["O", 0.2844, 0.7655, 0.4797], ["N", 0.5503, 0.7173, 0.5686], ["N", 0.3834, 0.3663, 0.4662], ["Tm", 0.4047, 0.5339, 0.6913], ["Al", 0.5973, 0.2557, 0.8473], ["O", 0.8898, 0.9778, 0.796], ["O", 0.9132, 0.2961, 0.6329], ["Tm", 0.6136, 0.2662, 0.6918], ["O", 0.9194, 0.1536, 0.8782], ["Al", 0.1621, 0.8277, 0.8592], ["O", 0.8887, 0.9511, 0.6962], ["Tm", 0.8123, 0.8532, 0.7486], ["O", 0.2048, 0.0207, 0.9591], ["Al", 0.9733, 0.6642, 0.6055], ["O", 0.5483, 0.6837, 0.6867], ["O", 0.5645, 0.062, 0.5506], ["Tm", 0.2646, 0.4033, 0.8735], ["O", 0.3771, 0.9133, 0.7308], ["O", 0.7483, 0.8036, 0.8698], ["O", 0.4328, 0.9627, 0.4786], ["O", 0.1168, 0.5956, 0.7859], ["O", 0.999, 0.8123, 0.6283], ["Tm", 0.7473, 0.7253, 0.5515], ["O", 0.9534, 0.7188, 0.5509], ["O", 0.6003, 0.3409, 0.5308], ["O", 0.4049, 0.0112, 0.8963], ["O", 0.5491, 0.7896, 0.947], ["Al", 0.5296, 0.9829, 0.71], ["O", 0.0691, 0.4355, 0.8619], ["N", 0.4582, 0.1418, 0.7007], ["O", 0.0681, 0.6945, 0.872], ["Al", 0.0052, 0.8543, 0.6827], ["O", 0.745, 0.5233, 0.5445], ["Tm", 0.4839, 0.7671, 0.505], ["O", 0.5235, 0.5901, 0.893], ["Tm", 0.9859, 0.9271, 0.5627], ["O", 0.9773, 0.0585, 0.6123], ["Al", 0.3199, 0.9162, 0.932], ["O", 0.7215, 0.4902, 0.9556], ["Tm", 0.7052, 0.4257, 0.7745], ["Tm", 0.2121, 0.8311, 0.6202], ["Al", 0.2688, 0.5638, 0.6061], ["Al", 0.9757, 0.2313, 0.5138], ["O", 0.7656, 0.6599, 0.7374], ["Tm", 0.6995, 0.5667, 0.6752], ["Tm", 0.5981, 0.9136, 0.8948], ["O", 0.2676, 0.4435, 0.6408], ["O", 0.6624, 0.2012, 0.6268], ["Tm", 0.4217, 0.9376, 0.8007], ["N", 0.2529, 0.1792, 0.491], ["O", 0.1343, 0.1298, 0.7451], ["O", 0.8161, 0.2329, 0.5306], ["O", 0.4887, 0.8012, 0.8437], ["N", 0.4497, 0.2913, 0.8756], ["N", 0.3107, 0.5318, 0.5508], ["N", 0.3695, 0.8883, 0.9884], ["Tm", 0.0754, 0.1215, 0.9191], ["O", 0.6217, 0.5801, 0.805], ["O", 0.5251, 0.5728, 0.4844], ["Tm", 0.7576, 0.4066, 0.493], ["O", 0.5989, 0.2356, 0.9633], ["Tm", 0.489, 0.1011, 0.6137], ["O", 0.7887, 0.9212, 0.571], ["O", 0.8922, 0.8746, 0.9874], ["N", 0.2353, 0.5184, 0.9369], ["O", 0.6022, 0.4563, 0.6239], ["Tm", 0.9495, 0.5673, 0.7458], ["Tm", 0.2262, 0.9749, 0.493], ["N", 0.6103, 0.9487, 0.6581], ["N", 0.4081, 0.3789, 0.9804], ["Tm", 0.7816, 0.0393, 0.6462], ["Tm", 0.744, 0.3505, 0.5906], ["O", 0.3402, 0.1123, 0.8136], ["N", 0.6813, 0.8095, 0.4912], ["O", 0.3559, 0.9587, 0.6313], ["O", 0.0703, 0.2596, 0.5615], ["N", 0.9909, 0.0588, 0.497], ["N", 0.1804, 0.8735, 0.5507], ["O", 0.74, 0.0055, 0.9455], ["O", 0.1602, 0.8947, 0.6856], ["O", 0.3157, 0.366, 0.7164], ["Tm", 0.2468, 0.3339, 0.5423], ["Al", 0.2774, 0.5444, 0.7909], ["Tm", 0.1367, 0.0672, 0.8103], ["Tm", 0.265, 0.0634, 0.6934], ["N", 0.7121, 0.365, 0.8737], ["Tm", 0.5502, 0.4186, 0.9238], ["O", 0.1282, 0.6337, 0.5996], ["O", 0.3359, 0.6809, 0.6388], ["Al", 0.9286, 0.4331, 0.6623], ["N", 0.671, 0.0899, 0.8587], ["N", 0.9651, 0.3822, 0.483], ["O", 0.0686, 0.9592, 0.8748]]}, "definitions": "The barrier for holes is the channel's valence edge less the insulator's, and that for electrons is the insulator's conduction edge less the channel's. By our own rule, the glass's valence edge passes over one filled level for every 20 anions, which in oxides usually puts it 0.2 to 0.7 eV under the highest, and with nitrogen can put it further. Its conduction edge passes over up to as many empty levels that are spread over fewer than ten atoms.", "run_times": ["r²SCAN and HSE06 on the channel's crystal in our DFT code (8 atoms): 26 s on 16 vCPUs (Intel Xeon).", "melt, quench and vibrations of the glass with PET-MAD, 6 runs (106 atoms): 1,789 to 2,173 s each on 4 vCPUs (AMD EPYC).", "r²SCAN relaxation of the glass in our DFT code, 6 runs (106 atoms): 152 to 330 s each on 16 vCPUs (AMD EPYC, Intel Xeon).", "levels of the glass in our DFT code, once with HSE06 and twice with dielectric-dependent PBE0, 6 runs (106 atoms): 190 to 588 s each on 16 vCPUs (AMD EPYC, Intel Xeon).", "melt and quench of the insulator on the channel with PET-MAD, 10 runs (224 atoms): 635 to 2,392 s each on 16 vCPUs (AMD EPYC, Intel Xeon).", "r²SCAN relaxation of the stack in our DFT code, 10 runs (224 atoms): 173 to 443 s each on 16 vCPUs (AMD EPYC, Intel Xeon)."]}